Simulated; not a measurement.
{"formula": "Ag2BiSnSe4", "space_group": "R3m", "property": "plasma frequency and Fermi velocity", "method": {"name": "r²SCAN", "program": "The DFT code and BoltzTraP2 26.3.1", "known_error": "In our tests on 28 metals, its plasma frequencies missed the measured ones by 13% in the median and were mostly too high, most of all in the magnets Fe and FeSn, at 1.7 and 2.6 times the measured."}, "notes": ["BoltzTraP2 interpolated the bands from 338 irreducible k-points. The sums over the Fermi surface are at 300 K, without spin–orbit coupling. The plasma frequency is Drude's, unscreened. All electrons are taken to have one mean free path λ, which isn't calculated. Correlations that make electrons heavier are left out."], "values": {"plasma_frequency_eV": 2.69, "rms_fermi_velocity_1e5_m_per_s": 3.89, "resistivity_times_mean_free_path_1e-16_ohm_m2": 28.3, "lowest_plasma_frequency_eV": 2.43, "highest_plasma_frequency_eV": 2.82, "resistivity_times_mean_free_path_along_best_axis_1e-16_ohm_m2": 26.9, "resistivity_times_mean_free_path_along_worst_axis_1e-16_ohm_m2": 31.7}, "structure": {"cell": {"a": 4.109, "c": 40.212}, "sites": [["Ag", "3a", 0, 0, 0], ["Ag", "3a", 0, 0, 0.2665], ["Bi", "3a", 0, 0, 0.512], ["Sn", "3a", 0, 0, 0.7503], ["Se", "3a", 0, 0, 0.1332], ["Se", "3a", 0, 0, 0.3783], ["Se", "3a", 0, 0, 0.6331], ["Se", "3a", 0, 0, 0.8877]], "relaxed_in": "r²SCAN", "starting_structure": "a calculated one from the Alexandria database"}, "ground_state": {"method": "r²SCAN", "program": "dft", "energy_above_hull_meV_per_atom": 72, "magnetic_order": "none"}, "notes_on_the_results": {"notes": ["The plasma frequency is 2.82 eV in the ab plane and 2.43 along c, with a root mean square of 2.69. On their own k-mesh, these sums have 0.45 states per eV and atom at the Fermi level.", "The resistivity times λ is 26.9 × 10⁻¹⁶ Ω m² in the ab plane and 31.7 along c, with a harmonic mean of 28.3."]}, "run_times": {"this_property": ["r²SCAN single point with band energies, 2 runs (8 atoms, 256 k-points): 29 s (bands at 111 k-points) and 31 s (bands at 49 k-points) on 4 vCPUs (AMD EPYC).", "r²SCAN single point with band energies, 3 runs (8 atoms, 256 k-points): from 16 s (bands at 338 k-points) to 31 s (bands at 320 k-points) on 16 vCPUs (AMD EPYC), summing to 69 s.", "BoltzTraP2, band interpolation and Boltzmann transport, 3 runs (8 atoms, 3 bands): from 3 s (49 irreducible k-points) to 5 s (338 irreducible k-points) on 4 vCPUs (AMD EPYC), summing to 12 s.", "Together these used 23 vCPU-minutes."]}}